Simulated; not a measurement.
{"defect": "a vacancy of O", "place": "9.6 Å from the electrode's outer plane at interface 1, in the amorphous HfO₂", "stack": "amorphous HfO₂ between W(110) electrodes", "series": ["A vacancy of O, in a stack of amorphous HfO₂ between W(110) electrodes, by its depth", "A vacancy of O in the middle of the oxide, for amorphous HfO₂ between electrodes, by the electrode"], "model": "The clean cell has 236 atoms and an area of 114 Å², with sides of 10.4 and 11.0 Å. It repeats the electrode and the oxide with no vacuum, so it's a shorted capacitor with two interfaces, whose outer planes of metal are 19.4 Å apart. The electrode is 5 atomic planes of bcc W(110). It has r²SCAN's lattice. The oxide has its exact formula, with no further oxygen for the electrode. So thin a glass lies partly in layers along the electrodes. In r²SCAN this glass's bands lie about 0.3 eV lower in its middle than near its faces, which a charged defect feels, and which the given edges average out. The learned potential PET-MAD melted the oxide and cooled it over 19 ps to its bulk's density, with springs that kept the electrode whole and the layers from mixing. r²SCAN took one of 2 such stacks, in which less space charge was frozen than in the lowest, moved oxygen between its faces and its middle to let out a frozen charge, tried 56 local disturbances on it (none of the last round lowered it by over 0.06 eV), and relaxed its atoms and period. It is one model, and a real interface has many structures. A barrier comes from a straight line through the oxide's inner potentials, extended towards the metal, though in a glass they can bend. ", "method": "Plane-wave PAW DFT, with waves that fade out about a cutoff of 510 eV and end at 561, a shifted 2×2×1 k-mesh and 0.2 eV of Gaussian smearing, extrapolated to none. The meta-GGA r²SCAN and the screened hybrid HSE06 each relaxed all the atoms, and the meta-GGA LAK is a single point on r²SCAN's structures. Each functional's last run had a search for lower electronic states, and a free spin unless a note says otherwise. A hybrid gives the oxide the widest gap of these, and is the least suited to the metal. The learned potential PET-MAD relaxed 8 starts at this site. r²SCAN relaxed 2 of the resulting forms and the unrelaxed site, and then the lowest with its ions moved as for a higher and a lower charge. HSE06 began from r²SCAN's lowest, from any near rival of another charge, from the unrelaxed site, and with those moves if a level lay near the Fermi level. Before r²SCAN's lowest form was chosen, another learned potential relaxed 64 distortions of the best so far, which gave no new form to try. The lattice is the clean stack's. Every formation energy includes r²SCAN's step to a 4×4×1 mesh, which is −0.00 eV. The oxide's band edges are its bulk's in the same functional, lined up by the potential at its inner atoms. A glass's lie in the tails of its bands. The cell is neutral, so any charge on the defect comes from the electrodes, whose Fermi level sets it. Every value is for this cell's 8.8 × 10¹³ defects per cm², with no correction to a lone defect. Inside the oxide that density favours smaller charges, lowers a positive defect's levels and raises a negative one's. No value has vibrations or temperature.", "known_errors": "Against 10 measured barriers for electrons, in stacks with stoichiometric interfaces, HSE06 was 1.34 eV off on average (42% of their size), mostly too low. That failed our check, as it did no better between like cases than predicting no change. Against 8 measured barriers for electrons, in stacks with oxidised interfaces, HSE06 was 0.80 eV off on average (25% of their size), mostly too low. That failed our check, as it did no better between like cases than predicting no change. A defect's shift of the barrier had the measured sign in 9 of 9 cases in HSE06, as a median over sites, though 7 of those medians were under 0.1 eV. No formation energy or size of a shift was checked. Where this model's barriers differ from a real gate's, a defect inside the oxide can take another charge there, and its energy differs by about its charge times that. In r²SCAN, doubling the cell's area (at one k-point) lowered the formation energies of charged defects inside the oxide by 0.07 to 0.21 eV in HfO₂ (four cases, averaging 3.5% of their mean size) and by 0.4 to 0.5 eV in SiO₂ (three, 23%). It moved two in amorphous Al₂O₃ by −0.1 and +0.7 eV, the second of which had rebuilt the small cell's glass, and two at an interface by up to 0.06 eV. A harder search, from other random starts, agreed within 0.02 eV in 22 of 23 sampled cases, and lowered one O vacancy in a glass by 1.4 eV (23%). Both used only PET-MAD. Further starts from another learned potential lowered 5 of 50 cases by over 0.1 eV, by a median of 0.4 eV (19%) and up to 4.8, and the method says whether this case had those. No search annealed, so a lower form can still be missed, above all in a glass.", "notes": ["It's only metastable here: a relaxation in which the vacancy hopped or its surroundings rebonded gave a lower formation energy, of about 5.62 eV in r²SCAN.", "In LAK charge +1 is only 0.09 eV higher.", "In r²SCAN charge +1 is only 0.08 eV higher."], "conventions": "A formation energy exchanges atoms with O₂ molecules. Edges and peaks count from the Fermi level, and the near atoms' places from the defect, with z rising through the oxide from interface 1 to 2. The barrier runs from the Fermi level to the oxide's conduction edge, and HSE06's is for its own relaxed stack. The bands' shift fades towards a far electrode because the two are shorted. A peak is one in the density of Kohn–Sham states on the oxide's atoms near the defect, between −5 and +2.8 eV, and isn't a charge transition level. An orbital of both spins that lay wholly on those atoms would count as two states. The defect's charge state counts from the clean site, and is inferred from the count of electrons, the spin and the electrode's gain of Bader electrons, where those agree. Other charge states are given if they were found within 0.7 eV in r²SCAN, or 0.35 in HSE06. The electrode's gain is a tenth to four fifths of the charge, since the oxide's polarisation offsets part of it, and its outer layer can take part. The energy of moving this site's O atom elsewhere is the vacancy's formation energy plus that of the O in its new place, in a separate cell with r²SCAN's structure, so the two don't interact. A negative scavenging energy means that the electrode's interior would take it. An O that is added at the interface often takes another's site and pushes that one along it or into the oxide, so its energy depends on this model's structure.", "the_site_in_the_clean_stack_in_r²SCAN": [{"atom": "O203", "bonds_angstrom": ["Hf 1.94", "Hf 1.97"], "bader_charge": -1.31}], "formation_energy_eV": {"HSE06": 6.38, "LAK": 6.44, "r²SCAN": 6.61}, "inferred_charge_state": {"HSE06": "0", "LAK": "0", "r²SCAN": "0"}, "other_charge_states_found_eV_higher": {"HSE06": {"+1": 0.11}, "LAK": {"+1": 0.09}, "r²SCAN": {"+1": 0.08}}, "scavenging_energies_eV": {"between the electrode's inner atoms": {"HSE06": 6.9, "LAK": 7.1, "r²SCAN": 6.79}}, "moving_its_O_to_the_nearer_interface_eV": {"HSE06": 2.02, "LAK": 2.14, "r²SCAN": 2.11}, "electron_barrier_of_the_clean_interface_eV": {"HSE06": 1.52, "LAK": 1.29, "r²SCAN": 1.22}, "agreement_of_the_functionals": {"formation_energy": "the same sign in all, with a spread of 0.23 eV, or 4% of its mean size"}, "relaxed_structure": {"HSE06": {"bonds_angstrom": {"Hf159": {"O86": 1.96, "O199": 2.02, "O176": 2.07, "O132": 2.17, "O183": 2.4, "Hf231": 3.3}, "Hf231": {"O175": 2.0, "O179": 2.01, "O88": 2.17, "O147": 2.24, "O115": 2.26, "O207": 2.55, "Hf159": 3.3}}, "distances_across_the_vacancy_angstrom": {"Hf159–Hf231": {"now": 3.3, "clean": 3.55}}, "largest_move_of_a_host_atom_angstrom": {"within 5 Å": 0.16, "beyond": 0.06}, "near_atoms_angstrom": {"Hf159": [-1.33, -0.87, 0.93], "Hf231": [0.82, -0.63, -1.56], "O147": [2.43, 0.0, -0.14], "O199": [-1.61, 0.84, 1.98], "O175": [-0.77, -1.69, -2.16], "O179": [1.58, -2.32, -0.77], "Hf119": [2.2, 1.54, 1.19], "O233": [0.77, 2.81, 0.57], "O88": [1.37, 1.35, -2.28], "O176": [-2.96, -0.49, -0.27], "O86": [-0.68, -1.7, 2.59], "O174": [-2.45, 2.31, -0.33], "O132": [-1.85, -2.83, 0.17], "O101": [1.21, 1.29, 2.93], "O124": [-1.8, 0.61, -3.0], "Hf202": [2.91, -1.82, 0.92], "Hf113": [-3.27, 0.9, -1.64], "O115": [0.7, -0.49, -3.81], "O183": [-3.31, -1.33, 2.21], "O207": [3.04, -1.02, -2.75]}}, "r²SCAN": {"bonds_angstrom": {"Hf159": {"O86": 1.96, "O199": 2.03, "O176": 2.06, "O132": 2.17, "O183": 2.42, "Hf231": 3.26}, "Hf231": {"O175": 2.01, "O179": 2.02, "O88": 2.16, "O147": 2.24, "O115": 2.26, "O207": 2.58, "Hf159": 3.26}}, "distances_across_the_vacancy_angstrom": {"Hf159–Hf231": {"now": 3.26, "clean": 3.53}}, "largest_move_of_a_host_atom_angstrom": {"within 5 Å": 0.17, "beyond": 0.07}}}, "other_minima_without_the_electronic_search": {"HSE06": [{"eV_higher": 0.11, "spin_in_the_oxide_muB": 1.0}], "r²SCAN": [{"eV_higher": 0.08, "spin_in_the_oxide_muB": 1.0}]}, "electrons": {"HSE06": {"oxide_edges_nearest_the_defect_in_the_clean_stack_eV": {"valence": -4.04, "conduction": 1.52}, "those_edges_as_the_layer_of_defects_shifts_them_eV": {"valence": -4.03, "conduction": 1.53}, "peaks_that_it_adds_in_that_gap": [{"eV": -0.82, "state": "filled", "states_on_the_near_atoms": 1.8, "mostly_on": ["Hf159", "Hf231"]}], "bader_electrons_gained_by_the_electrode": 0.01, "bader_charges": {"Hf159": 2.13, "Hf231": 2.14}, "their_changes_from_the_clean_stack": {"Hf159": -0.61, "Hf231": -0.6}, "spin_on_the_near_atoms_muB": 0.0, "shift_of_the_oxide's_bands_eV_by_distance_from_that_interface": {"4 Å": 0.0, "6 Å": 0.02, "9 Å": 0.01, "13 Å": 0.0, "16 Å": 0.0}}, "LAK": {"oxide_edges_nearest_the_defect_in_the_clean_stack_eV": {"valence": -3.34, "conduction": 1.24}, "those_edges_as_the_layer_of_defects_shifts_them_eV": {"valence": -3.33, "conduction": 1.25}, "peaks_that_it_adds_in_that_gap": [{"eV": -0.6, "state": "filled", "states_on_the_near_atoms": 1.8, "mostly_on": ["Hf159", "Hf231"]}], "bader_electrons_gained_by_the_electrode": 0.02, "bader_charges": {"Hf159": 2.13, "Hf231": 2.13}, "their_changes_from_the_clean_stack": {"Hf159": -0.62, "Hf231": -0.61}, "spin_on_the_near_atoms_muB": 0.0, "shift_of_the_oxide's_bands_eV_by_distance_from_that_interface": {"4 Å": 0.0, "6 Å": 0.02, "9 Å": 0.01, "13 Å": 0.01, "16 Å": 0.0}}, "r²SCAN": {"oxide_edges_nearest_the_defect_in_the_clean_stack_eV": {"valence": -3.26, "conduction": 1.18}, "those_edges_as_the_layer_of_defects_shifts_them_eV": {"valence": -3.25, "conduction": 1.19}, "peaks_that_it_adds_in_that_gap": [{"eV": -0.49, "state": "filled", "states_on_the_near_atoms": 1.8, "mostly_on": ["Hf159", "Hf231"]}], "bader_electrons_gained_by_the_electrode": 0.01, "bader_charges": {"Hf159": 2.1, "Hf231": 2.1}, "their_changes_from_the_clean_stack": {"Hf159": -0.59, "Hf231": -0.6}, "spin_on_the_near_atoms_muB": 0.0, "shift_of_the_oxide's_bands_eV_by_distance_from_that_interface": {"4 Å": 0.0, "6 Å": 0.02, "9 Å": 0.01, "13 Å": 0.01, "16 Å": 0.0}}}, "run_times": ["search of the defect's forms with the learned potential PET-MAD, 3 runs (235 to 237 atoms): 179 to 303 s each on 16 vCPUs (Intel Xeon).", "relaxation with r²SCAN, 19 runs (236 to 237 atoms): 138 to 1,194 s each on 16 vCPUs (AMD EPYC, Intel Xeon).", "single point with r²SCAN, 9 runs (235 to 237 atoms): 266 to 1,901 s each on 32 vCPUs (AMD EPYC, Intel Xeon).", "relaxation with r²SCAN, 5 runs (235 atoms): 659 to 1,113 s each on 32 vCPUs (AMD EPYC, Intel Xeon).", "relaxations with a learned potential, and not DFT, 3 runs (235 to 237 atoms): 7 to 12 s each on one shared H100.", "single point with HSE06, 6 runs (235 to 237 atoms): 232 to 299 s each on one H200.", "relaxation with HSE06, 5 runs (235 to 236 atoms): 61 to 136 s each on one H200.", "single point with LAK, 4 runs (235 to 237 atoms): 1,930 to 3,937 s each on 32 vCPUs (AMD EPYC, Intel Xeon).", "single point with LAK (235 atoms): 132 s on one H100.", "survey of an interstitial's places with the learned potential PET-MAD, 2 runs (237 atoms): 112 to 123 s each on 16 vCPUs (Intel Xeon).", "single point with PBEsol, 3 runs (236 to 237 atoms): 424 to 679 s each on 32 vCPUs (AMD EPYC)."]}